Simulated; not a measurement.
{"material": "amorphous SiO₂/largely crystalline HfO₂ with an oxide layer of 50% Al and 50% Ge", "family": "dipole layers between amorphous silica and largely crystalline hafnia", "design": {"dopant": "Ge", "codopant": "Al", "share": 50}, "added_cations_1e14_per_cm2": {"Al": 3.63, "Ge": 3.63}, "method": "Learned potentials made this structure. NEP89 quenched the two films, and PET-MAD relaxed them, and then, with every mass set to 25 u, melted the middle of the stack at 5000 K, held it at 3200 K for 4.5 ps, cooled it to 1400 K in 9 ps and then to 100 K, and relaxed it. r²SCAN at 500 eV (PAW, Γ point, dipole correction) then relaxed it for up to 12 steps, towards 0.12 eV/Å. Atoms tagged 0 stayed where the potentials put them, and those tagged 2 moved as one body. The undoped stacks' and crystalline oxides' values were calculated beforehand in the DFT code, with the same PAW files. A threshold shift is the vacuum step of a blank, which is the same stack with a layer of HfO₂, less this stack's.", "check_against_measurements": "This method missed its check: for six elements, differences between mean shifts were 0.32 V off, where 0.25 was allowed and predicting no change gives 0.44. That supports a large change's direction, and not its size. The other quantities are unchecked. Measured with Al alone, in other stacks: +40 mV for each 10¹⁴/cm² (Suarez-Segovia et al., IEEE Electron Device Letters), and +0.12 V for 0.56 nm of its oxide (Zheng et al., IEEE Transactions on Electron Devices, 2022). No measured shift was compared for Ge.", "limits": "There is no silicon channel, gate metal or fixed charge, and the layer was put at the interface by hand. The potentials have no explicit long-range electrostatics. PET-MAD's energies favour large dipoles more than r²SCAN's do, so it probably exaggerates differences between layers. The slab's free faces can set its gap. The melt's height is fixed by an assumed volume for each oxide, which the added thickness mostly repeats.", "note": "This is one small glass. Its step scatters from glass to glass by 0.6 to 1.2 V, depending on the layer, so only the mean of many is a prediction. A state's shares are as the DFT code divides it among the atoms, and another division would give other shares.", "zero_of_the_shifts": "The blank only adds HfO₂ to HfO₂, which should shift nothing, yet its vacuum step lies 0.26 ± 0.05 V from that of the stack with no layer, for an unknown cause. So the zero of these shifts is unsure by about that much, and those from the blank were mostly more negative than the measured ones.", "threshold_shift_of_all_cells_V": {"mean": 0.237, "standard_error": 0.084, "cells": 124, "mean_from_the_stack_with_no_layer": 0.502}, "r2SCAN": {"vacuum_step_hafnia_less_silica_eV": -0.546, "slab_gap_eV": 3.885, "highest_filled_state_shares": {"Si": 0.0, "O": 0.95, "Hf": 0.04, "Ge": 0.0, "Al": 0.0}, "lowest_empty_state_shares": {"Si": 0.07, "O": 0.61, "Hf": 0.09, "Ge": 0.2, "Al": 0.02}, "threshold_shift_V": -0.994, "largest_force_left_eV_per_angstrom": 0.107, "dopants": {"Al": {"effective_coordination_number": 4.22, "oxygen_bond_angstrom": 1.796, "share_of_its_oxygens_on_Si": 0.29, "share_of_its_oxygens_on_Hf": 0.71}, "Ge": {"effective_coordination_number": 3.95, "oxygen_bond_angstrom": 1.75, "share_of_its_oxygens_on_Si": 0.44, "share_of_its_oxygens_on_Hf": 0.62}}, "Si_O_Si_bridges": 39, "oxygens_on_one_Si": 18, "O_O_bonds": 0}, "structure_from_the_learned_potentials": {"cell_angstrom": [10.5, 10.5, 29.0], "elements": "Si O Si O O O O Si Si Si O Si Si O O O O O Si O O O Si Si O O Si O O Si Si O Si O O O O O Si O O Si O O O O O Si Si O O O O Si Si O O O O O O Si Si O O O O Si O Si O O O Hf Hf O Hf Hf O Hf Hf O O O O O O O O O Hf Hf Hf O O O O O O O Hf Hf Hf Hf O O O O Hf O O O Hf O O Hf O O O O O Hf O O O O O Hf O O O O Hf O Hf Hf Hf Hf O O O O O Hf O O O O Ge Ge O O O O Ge O Al Al O O Al Ge O Al O O", "tags": "1111100100001101100111010101011000010011100001010010110000011100101110112221112112112111112221111212111212121111121222121121221211121111121112211111111111111111111111", "positions_angstrom": [[6.418, 6.852, 9.649], [4.587, 9.575, 16.521], [0.821, 3.698, 10.544], [6.929, 8.93, 15.401], [7.229, 0.384, 9.822], [4.228, 0.771, 6.002], [3.615, 0.023, 8.357], [0.064, 6.601, 10.17], [8.544, 1.323, 6.118], [1.654, 8.799, 6.622], [7.317, 7.693, 6.1], [6.32, 3.353, 6.154], [8.177, 7.986, 11.632], [7.003, 3.408, 10.165], [10.498, 6.438, 8.544], [6.373, 5.792, 10.888], [9.444, 7.631, 10.666], [3.289, 8.769, 6.453], [4.272, 9.977, 6.972], [7.015, 8.084, 10.46], [0.077, 0.297, 12.236], [8.287, 6.856, 12.796], [1.027, 1.058, 5.834], [5.777, 2.971, 9.159], [3.034, 5.487, 8.019], [5.102, 1.77, 9.976], [7.544, 6.204, 6.742], [3.316, 3.46, 14.192], [8.376, 9.32, 7.982], [5.269, 8.621, 15.395], [6.428, 4.293, 11.397], [3.107, 3.1, 7.128], [0.102, 6.146, 6.964], [7.594, 2.522, 5.57], [7.888, 10.376, 5.702], [7.385, 4.131, 12.708], [9.104, 5.886, 6.435], [1.35, 9.315, 8.164], [8.951, 1.948, 17.642], [9.82, 0.016, 9.797], [10.487, 5.076, 10.783], [2.081, 4.222, 7.664], [1.308, 1.248, 7.439], [0.946, 4.78, 6.656], [2.177, 1.953, 5.055], [10.332, 2.443, 10.723], [8.712, 1.345, 7.763], [6.043, 0.765, 10.879], [7.343, 9.203, 6.702], [6.665, 4.953, 6.162], [4.978, 10.115, 11.299], [1.139, 9.95, 5.575], [3.531, 8.004, 12.19], [4.025, 5.643, 9.248], [8.544, 0.18, 8.886], [5.803, 9.532, 7.094], [6.145, 2.661, 7.633], [0.892, 7.412, 6.314], [7.179, 6.339, 8.321], [4.985, 3.803, 12.049], [1.43, 3.72, 9.052], [0.259, 0.87, 10.775], [2.012, 0.276, 8.55], [4.918, 3.121, 5.317], [3.39, 5.671, 10.754], [10.025, 1.533, 5.473], [1.735, 0.722, 10.072], [2.679, 6.762, 11.752], [4.848, 4.279, 9.196], [3.613, 2.255, 5.828], [4.882, 7.004, 9.134], [2.03, 3.404, 11.613], [2.146, 9.678, 22.096], [9.152, 8.007, 23.226], [0.413, 5.57, 21.618], [0.373, 6.202, 19.601], [9.138, 2.766, 21.053], [7.366, 10.421, 13.962], [9.162, 4.58, 22.123], [1.683, 2.149, 17.089], [5.54, 7.578, 19.313], [7.403, 6.762, 23.354], [9.018, 3.092, 16.492], [7.327, 1.039, 20.709], [5.65, 1.614, 22.8], [6.683, 1.396, 12.248], [0.642, 8.711, 20.219], [5.725, 1.405, 14.551], [2.604, 5.706, 13.082], [3.747, 2.08, 16.667], [3.893, 0.279, 22.633], [7.394, 0.278, 22.644], [5.65, 8.015, 23.219], [3.643, 8.76, 19.139], [4.017, 3.714, 20.426], [10.396, 1.098, 17.463], [2.256, 0.411, 18.231], [3.905, 9.201, 23.936], [9.728, 4.341, 14.021], [9.153, 1.61, 22.816], [0.456, 10.327, 19.112], [0.71, 10.49, 14.068], [4.278, 0.004, 18.252], [3.913, 5.573, 21.616], [6.035, 9.589, 19.066], [2.152, 1.614, 22.798], [7.451, 6.675, 19.752], [2.141, 7.108, 21.419], [5.93, 5.551, 16.27], [3.807, 1.183, 20.843], [5.224, 1.856, 18.892], [4.848, 7.073, 15.17], [2.191, 2.69, 20.998], [5.663, 4.587, 22.113], [7.688, 0.969, 17.611], [0.392, 0.276, 22.643], [5.643, 7.107, 21.414], [3.902, 6.76, 23.357], [7.933, 9.382, 12.399], [0.398, 9.196, 23.944], [1.737, 9.436, 15.426], [8.684, 7.791, 15.567], [7.392, 9.2, 23.945], [3.839, 6.217, 19.616], [2.162, 4.584, 22.115], [0.403, 6.756, 23.363], [7.352, 3.649, 20.678], [7.418, 5.571, 21.616], [0.424, 3.627, 20.773], [6.003, 4.424, 17.926], [0.559, 1.8, 14.914], [5.651, 9.68, 22.084], [2.455, 5.268, 15.441], [2.323, 6.776, 16.795], [4.312, 3.54, 18.303], [9.307, 7.607, 19.37], [5.669, 2.568, 21.01], [2.149, 8.01, 23.225], [9.153, 2.535, 19.096], [8.798, 7.549, 17.428], [0.534, 1.078, 20.711], [9.155, 7.104, 21.418], [9.146, 9.674, 22.099], [2.08, 7.447, 19.367], [9.3, 9.726, 14.7], [0.116, 7.188, 15.223], [1.337, 3.959, 16.219], [5.2, 9.388, 13.889], [1.222, 8.047, 16.286], [3.968, 9.648, 12.644], [2.59, 0.028, 13.144], [5.973, 3.833, 14.915], [3.982, 4.68, 16.473], [8.958, 9.678, 19.251], [3.314, 4.067, 12.548], [0.773, 8.5, 17.915], [8.328, 5.348, 13.661], [6.717, 2.661, 13.686], [8.298, 1.862, 14.162], [2.226, 3.026, 18.753], [4.634, 2.646, 15.208], [9.617, 2.85, 14.869], [7.709, 6.01, 15.203], [7.452, 0.124, 19.137], [5.904, 7.12, 17.491], [1.395, 7.216, 10.903]]}, "structure_after_r2SCAN": {"cell_angstrom": [10.5, 10.5, 29.0], "elements": "Si O Si O O O O Si Si Si O Si Si O O O O O Si O O O Si Si O O Si O O Si Si O Si O O O O O Si O O Si O O O O O Si Si O O O O Si Si O O O O O O Si Si O O O O Si O Si O O O Hf Hf O Hf Hf O Hf Hf O O O O O O O O O Hf Hf Hf O O O O O O O Hf Hf Hf Hf O O O O Hf O O O Hf O O Hf O O O O O Hf O O O O O Hf O O O O Hf O Hf Hf Hf Hf O O O O O Hf O O O O Ge Ge O O O O Ge O Al Al O O Al Ge O Al O O", "tags": "1111100100001101100111010101011000010011100001010010110000011100101110112221112112112111112221111212111212121111121222121121221211121111121112211111111111111111111111", "positions_angstrom": [[6.453, 6.887, 9.651], [4.921, 9.536, 16.456], [0.885, 3.7, 10.567], [7.216, 8.855, 15.271], [7.22, 0.388, 9.765], [4.228, 0.771, 6.002], [3.615, 0.023, 8.357], [0.145, 6.608, 10.162], [8.544, 1.323, 6.118], [1.654, 8.799, 6.622], [7.317, 7.693, 6.1], [6.32, 3.353, 6.154], [8.295, 8.02, 11.568], [7.077, 3.456, 10.08], [10.498, 6.438, 8.544], [6.451, 5.828, 10.88], [9.549, 7.685, 10.59], [3.289, 8.769, 6.453], [4.272, 9.977, 6.972], [7.095, 8.112, 10.435], [0.215, 0.201, 12.204], [8.46, 6.878, 12.714], [1.027, 1.058, 5.834], [5.806, 3.004, 9.153], [3.034, 5.487, 8.019], [5.134, 1.816, 9.988], [7.544, 6.204, 6.742], [3.574, 3.422, 14.127], [8.376, 9.32, 7.982], [5.554, 8.558, 15.328], [6.552, 4.319, 11.349], [3.107, 3.1, 7.128], [0.102, 6.146, 6.964], [7.594, 2.522, 5.57], [7.888, 10.376, 5.702], [7.589, 4.137, 12.587], [9.104, 5.886, 6.435], [1.35, 9.315, 8.164], [9.367, 1.948, 17.469], [9.819, 0.064, 9.802], [10.561, 5.092, 10.794], [2.081, 4.222, 7.664], [1.308, 1.248, 7.439], [0.946, 4.78, 6.656], [2.177, 1.953, 5.055], [10.396, 2.452, 10.812], [8.712, 1.345, 7.763], [6.096, 0.799, 10.855], [7.343, 9.203, 6.702], [6.665, 4.953, 6.162], [5.094, 10.105, 11.267], [1.139, 9.95, 5.575], [3.613, 8.008, 12.208], [4.061, 5.668, 9.218], [8.544, 0.18, 8.886], [5.803, 9.532, 7.094], [6.145, 2.661, 7.633], [0.892, 7.412, 6.314], [7.179, 6.339, 8.321], [5.116, 3.832, 11.974], [1.436, 3.709, 9.049], [0.299, 0.872, 10.779], [2.012, 0.276, 8.55], [4.918, 3.121, 5.317], [3.457, 5.672, 10.733], [10.025, 1.533, 5.473], [1.759, 0.748, 10.056], [2.778, 6.759, 11.755], [4.897, 4.319, 9.142], [3.613, 2.255, 5.828], [4.91, 7.041, 9.141], [2.138, 3.413, 11.587], [2.624, 9.677, 21.912], [9.63, 8.005, 23.042], [0.891, 5.569, 21.434], [0.84, 6.196, 19.426], [9.626, 2.763, 20.876], [7.63, 10.414, 13.945], [9.64, 4.579, 21.94], [2.083, 2.162, 16.979], [5.996, 7.566, 19.136], [7.881, 6.76, 23.17], [9.358, 3.088, 16.316], [7.802, 1.034, 20.523], [6.129, 1.613, 22.617], [6.808, 1.45, 12.161], [1.114, 8.724, 20.061], [6.087, 1.361, 14.523], [2.768, 5.682, 13.068], [4.123, 2.073, 16.552], [4.372, 0.278, 22.449], [7.873, 0.277, 22.461], [6.128, 8.014, 23.036], [4.088, 8.754, 19.045], [4.484, 3.693, 20.279], [10.806, 1.092, 17.277], [2.656, 0.401, 18.088], [4.383, 9.2, 23.752], [9.998, 4.329, 13.81], [9.631, 1.609, 22.633], [0.872, 10.325, 18.963], [0.962, 10.483, 13.996], [4.681, 0.006, 18.185], [4.391, 5.572, 21.433], [6.474, 9.573, 18.912], [2.63, 1.613, 22.615], [7.909, 6.674, 19.566], [2.62, 7.106, 21.236], [6.262, 5.527, 16.127], [4.265, 1.13, 20.638], [5.687, 1.858, 18.733], [5.111, 7.02, 15.052], [2.654, 2.689, 20.834], [6.141, 4.586, 21.93], [8.121, 0.947, 17.449], [0.87, 0.275, 22.46], [6.122, 7.105, 21.23], [4.381, 6.758, 23.173], [8.096, 9.418, 12.328], [0.876, 9.195, 23.761], [2.046, 9.385, 15.273], [9.007, 7.74, 15.425], [7.87, 9.198, 23.761], [4.306, 6.195, 19.423], [2.64, 4.583, 21.931], [0.881, 6.754, 23.179], [7.835, 3.648, 20.504], [7.896, 5.57, 21.432], [0.901, 3.634, 20.602], [6.413, 4.438, 17.779], [0.878, 1.825, 14.731], [6.13, 9.678, 21.9], [2.777, 5.267, 15.378], [2.659, 6.779, 16.738], [4.742, 3.532, 18.17], [9.775, 7.602, 19.194], [6.164, 2.57, 20.831], [2.627, 8.009, 23.041], [9.611, 2.552, 18.909], [9.195, 7.548, 17.265], [0.975, 1.097, 20.539], [9.634, 7.102, 21.234], [9.624, 9.673, 21.915], [2.535, 7.436, 19.18], [9.573, 9.693, 14.629], [0.454, 7.131, 15.077], [1.656, 3.963, 16.142], [5.407, 9.358, 13.84], [1.532, 8.01, 16.152], [4.146, 9.63, 12.642], [2.819, 0.111, 13.073], [6.251, 3.802, 14.768], [4.318, 4.681, 16.389], [9.382, 9.654, 19.096], [3.456, 4.049, 12.496], [1.119, 8.493, 17.778], [8.589, 5.331, 13.502], [7.023, 2.634, 13.576], [8.615, 1.853, 13.996], [2.658, 3.023, 18.627], [4.946, 2.609, 15.076], [9.937, 2.854, 14.691], [8.043, 5.944, 15.08], [7.888, 0.099, 18.968], [6.309, 7.148, 17.285], [1.479, 7.207, 10.913]]}, "run_times": ["melt and quench of 2 cells with the learned potential PET-MAD, 64 runs (166 atoms): 2,075 to 5,449 s each on 4 vCPUs (AMD EPYC, Intel Xeon).", "r²SCAN relaxation, 128 runs (166 atoms): 101 to 726 s each on 16 vCPUs (AMD EPYC, Intel Xeon).", "HSE06 single point, 4 runs (166 atoms): 355 to 490 s each on 16 vCPUs (AMD EPYC)."]}